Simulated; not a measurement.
{"formula": "Si3N4", "space_group": "P31c", "property": "a dopant's or impurity's charge states, levels and formation energy", "of": {"defect": "Li on Si's site", "site": ["Si", "6c", 0.082, 0.5124, 0]}, "series": ["Guests on Si's site in Si3N4 (P31c)", "Li on Si's site in different crystals"], "results": {"r²SCAN": {"method": {"name": "r²SCAN supercell at one k-point, searched from several starting structures in PBEsol, with more supplied afterwards, corrected for its size, and set against HSE06's band edges, with the energies of the states that are stable or nearly so from a larger supercell of 168 atoms", "program": "VASP 6.6.1 for the supercells and the alignment of the band edges, and our DFT code for the host's permittivities, gap in HSE06 and competing phases, with our own scripts for the search, the relaxations and the size correction", "known_error": "As it's run here, against 16 measured levels of s and p elements on a site (12 in Si or Ge), this method was 0.09 eV off on average, or 7% of the gap (34% at worst), where guessing mid-gap is 31% off. That passed our mark. It gave no value for 2 more. The tests of the method as it's run here weren't blind: the calculation, and our rules for which values count, were refined after results on those cases had been seen, though nothing was fitted to them. Localised holes have come out as much as 0.8 eV too deep, which for Zn in Ga₂O₃ was 108% of the measured depth. Formation energies were checked only for 8 interstitial 3d metals in Si, and were 0.43 eV (16%) from measured ones on average, and mostly too low.", "formation_energies": "They are VASP's, all lowered by 0.08 eV, which is our DFT code's difference from it on single points at a charge of −3, each with its own elements. That is because VASP's PAW files here are lighter."}, "values": {"host_band_gap_in_HSE06_eV": 6.13, "stable_charges": [0, -1, -2, -3], "further_charges_may_be_stable": true, "transition_levels": [{"charges": "0/-1", "above_valence_band_eV": 1.15, "below_conduction_band_eV": 4.98}, {"charges": "-1/-2", "above_valence_band_eV": null, "below_conduction_band_eV": null}, {"charges": "-2/-3", "rests_on": "the carrier's orbital in the distorted cell without it, which avoids self-interaction", "above_valence_band_eV": 2.88, "below_conduction_band_eV": 3.26, "kind": "hole localised at the defect"}], "formation_energy_with_fermi_level_at_valence_band_top_eV": {"0": 6.95, "-1": 8.1, "-2": 10.47, "-3": 13.35}, "formation_energy_with_fermi_level_in_mid_gap_eV": 4.15, "growth_for_these_energies": {"favours_the_defect": "most", "chemical_potentials_from_elements_at_0_K_eV": {"Li": -1.62, "Si": -1.6}, "in_equilibrium_with": ["N₂ gas at 1000 K and 1 bar", "solid LiSi₂N₃ from the Materials Project"]}, "unpaired_electrons": {"0": 1, "-1": 0, "-2": 1, "-3": 0}, "capture_of_a_carrier": {"charge_before": -2, "captures": "electron", "zero_phonon_line_eV": 3.26, "relaxation_energy_eV": 0.98, "mean_phonon_energy_meV": 86, "huang_rhys_factor": 11.5, "classical_barrier_to_nonradiative_capture_eV": 1.31, "emission_peak_if_radiative_eV": 2.27, "emission_width_at_300_K_eV": 0.71}}, "bader_charges": {"method": "Bader's partition of r²SCAN's density in our DFT code, on VASP's structures and spins, in units of e. They are usually much smaller than formal charges.", "by_the_cell's_charge": {"+1": {"guest": 0.89, "atom_that_it_replaces": 3.21, "nearest_neighbours": [{"element": "N", "count": 3, "mean_charge": -2.01, "in_the_perfect_crystal": -2.41}]}, "0": {"guest": 0.89, "atom_that_it_replaces": 3.21, "nearest_neighbours": [{"element": "N", "count": 3, "mean_charge": -2.22, "in_the_perfect_crystal": -2.41}]}, "−1": {"guest": 0.88, "atom_that_it_replaces": 3.21, "nearest_neighbours": [{"element": "N", "count": 3, "mean_charge": -2.39, "in_the_perfect_crystal": -2.41}]}, "−3": {"guest": 0.87, "atom_that_it_replaces": 3.21, "nearest_neighbours": [{"element": "N", "count": 4, "mean_charge": -2.37, "in_the_perfect_crystal": -2.41}]}}}, "second_code": {"method": "Our DFT code repeated the stable states in r²SCAN as single points on VASP's structures and spins, with its own PAW files and its own energies of the elements. It then searched each for a lower electronic state, with the spin free and the atoms held. The structures, the band edges, any change in a larger supercell and any hydrogen-like estimate are taken from the first calculation, so those aren't checked. For a localised carrier only the closed shell at its structure was repeated, since its energy is taken from that.", "levels_above_valence_band": {"(0/−1)": {"VASP_eV": 1.15, "dft_eV": 1.13, "difference_as_percent_of_the_gap": -0.4}, "(−2/−3)": {"VASP_eV": 2.88, "dft_eV": 2.84, "difference_as_percent_of_the_gap": -0.6}}, "formation_energy_from_the_elements_in_mid_gap": {"VASP_eV": 4.21, "dft_eV": 4.13, "difference_as_percent": -1.9}, "search_by_charge": {"+1": "It found no state more than 0.05 eV lower.", "0": "It found no state more than 0.05 eV lower.", "−1": "It found no state more than 0.05 eV lower.", "−3": "It found no state more than 0.05 eV lower."}}, "g0w0": {"method": "Our DFT code ran G₀W₀ from r²SCAN, without spin–orbit coupling, on the host's own cell, with a k-mesh of 3×2×2, and on the defect's closed shells, with the supercell's 84 sites and one k-point. A closed shell's quasiparticle gives the level with the atoms held, and our own code corrects that for the cell's size, taking its charge as a point. VASP's energy of the relaxation that follows is added where an electron leaves, and subtracted where one arrives. A level that takes several electrons at once is the mean of its steps. These levels weren't converged in the cell's size or checked against measurements, and a d or f level can depend strongly on the functional from which G₀W₀ starts.", "host's_gap_eV": 6.94, "levels": {"(0/−1)": {"r²SCAN's_level_as_percent_of_HSE06's_gap": 19, "G₀W₀'s_level_above_its_valence_band_eV": 1.0, "as_percent_of_its_gap": 14, "steps": [{"from_charge": -1, "to_charge": 0, "G₀W₀'s_level_with_the_atoms_held_eV": 0.61, "r²SCAN's_relaxation_energy_eV": 0.37, "change_in_a_larger_supercell_eV": 0.02}]}}}}, "HSE06": {"method": {"name": "HSE06 supercell at one k-point, with the atoms relaxed from where r²SCAN left them after a search in PBEsol, and also from where the other hybrid did, and from the structures that were supplied afterwards, and corrected for its size, with r²SCAN's changes of energy in a larger supercell of 168 atoms", "program": "Our DFT code, after the semilocal runs in VASP 6.6.1, with our own scripts for the search, the relaxations and the size correction", "known_error": "As it's run here, against 18 measured levels of s and p elements on a site (13 in Si or Ge), this method was 0.08 eV off on average, or 9% of the gap (36% at worst), and mostly too high, where guessing mid-gap is 32% off. That passed our mark. The tests of the method as it's run here weren't blind: the calculation, and our rules for which values count, were refined after results on those cases had been seen, though nothing was fitted to them. It usually binds a localised hole less deeply than the study in r²SCAN does."}, "values": {"host_band_gap_eV": 6.13, "stable_charges": null, "transition_levels": [{"charges": "+3/+1", "above_valence_band_eV": null, "below_conduction_band_eV": null}, {"charges": "+1/0", "above_valence_band_eV": null, "below_conduction_band_eV": null}, {"charges": "0/-1", "above_valence_band_eV": 0.95, "below_conduction_band_eV": 5.18}, {"charges": "-1/-3", "above_valence_band_eV": 2.67, "below_conduction_band_eV": 3.46}]}}, "DD-RSH-CAM": {"method": {"name": "DD-RSH-CAM supercell at one k-point, with the atoms relaxed from where r²SCAN left them after a search in PBEsol, and also from where the other hybrid did, and from the structures that were supplied afterwards, and corrected for its size, with r²SCAN's changes of energy in a larger supercell of 168 atoms", "program": "Our DFT code, after the semilocal runs in VASP 6.6.1, with our own scripts for the search, the relaxations and the size correction", "known_error": "As it's run here, against 16 measured levels of s and p elements on a site (13 in Si or Ge), this method was 0.10 eV off on average, or 10% of the gap (42% at worst), and mostly too high, where guessing mid-gap is 31% off. That passed our mark. It gave no value for 2 more. The tests of the method as it's run here weren't blind: the calculation, and our rules for which values count, were refined after results on those cases had been seen, though nothing was fitted to them. Localised holes have come out over 1 eV too deep, which for Li in MgO is over 150% of the measured depth."}, "values": {"host_band_gap_eV": 7.26, "stable_charges": null, "transition_levels": [{"charges": "+3/+1", "above_valence_band_eV": null, "below_conduction_band_eV": null}, {"charges": "+1/0", "above_valence_band_eV": null, "below_conduction_band_eV": null}, {"charges": "0/-1", "above_valence_band_eV": 1.67, "below_conduction_band_eV": 5.59}, {"charges": "-1/-3", "above_valence_band_eV": 3.42, "below_conduction_band_eV": 3.85}]}}}, "agreement": "This defect has no settled list of stable charges in HSE06 or DD-RSH-CAM, so the functionals aren't compared on those, or on whether it has donor or acceptor levels. Of the levels that can be compared, (0/−1) differs most: r²SCAN, HSE06 and DD-RSH-CAM put it 19%, 15% and 23% of the way up their gaps, and differ by 8% of the gap. Levels that aren't settled in r²SCAN, HSE06 and DD-RSH-CAM are left out of this comparison, and may differ more. These results aren't independent: they share the structures that were supplied, the hybrids otherwise start from r²SCAN's structures and spins, or from each other's, and try no other charge, and r²SCAN takes HSE06's band edges.", "formation_energy_from_the_elements_in_mid_gap": {"about": "The guest comes from its element at 0 K, and any atom that it replaces returns to its own, so no compound limits their chemical potentials. The Fermi level is in the middle of HSE06's gap, and each method has its own lowest charge there. The elements have r²SCAN's structures and magnetic orders in each method, but for weak moments and moves worth under 0.05 eV, and any change that r²SCAN found in a larger supercell is added in each. Unless it's noted otherwise, the r²SCAN and rev-vdW-DF2 values are VASP's, shifted by our DFT code's difference from it on single points in r²SCAN. The HSE06 value comes from the same code and supercells as its levels, with no dispersion forces. The rev-vdW-DF2 value comes from single points in VASP on r²SCAN's structures and spins, at each charge within 0.5 eV of the lowest in r²SCAN. HSE06's and rev-vdW-DF2's formation energies haven't been checked against measurements.", "r²SCAN": {"program": "VASP, shifted towards our DFT code", "charge": -3, "energy_eV": 4.13}, "HSE06": {"no_value": "It isn't settled in this method."}, "rev-vdW-DF2": {"program": "VASP, shifted towards our DFT code", "charge": -3, "energy_eV": 3.71}, "agreement": {"on_the_sign": "they agree", "spread_eV": 0.42, "spread_as_percent_of_the_mean_size": 11}}, "explaining_quantities": {"about": "These are for the first supercell, and the charges that came out stable, except those whose energy is only an estimate. Each functional relaxes from the last one's structure, and stops once it's predicted to gain under 8 meV more (16 in r²SCAN, after its first step), so distances may be a few hundredths of an Å off its own minimum, or still the last one's. One k-point can split bonds that should be equal, by as much as 6% for a soft centre in a narrow gap, and so a splitting of that size doesn't show a real distortion. A guest's move off its site may be false too. Orbitals are Kohn–Sham ones at the supercell's one k-point, which misses the band edges, and count from that functional's own valence-band top with no correction for the cell's charge, so they aren't transition levels. The nearest atoms needn't all be bonded.", "host_band_edges_on_r²SCAN's_structure_with_the_mean_potentials_aligned": {"r²SCAN": {"valence_band_top_eV": 0.0, "conduction_band_bottom_eV": 5.33}, "HSE06": {"valence_band_top_eV": -0.71, "conduction_band_bottom_eV": 5.42}}, "host_static_permittivity_in_r²SCAN_principal_values": [7.6, 7.8, 7.8], "r²SCAN": {"moments_and_shares": "within VASP's atomic spheres", "nearest_atoms_of_the_replaced_atom_Å": {"N": [1.73, 1.74, 1.74, 1.75]}, "by_charge": {"+1": {"is_settled": false, "nearest_atoms_Å": {"N": [1.93, 1.95, 2.04, 2.66]}, "guest_off_its_site_Å": 1.34, "largest_move_of_a_host_atom_Å": 0.94, "the_cell's_moment_μB": 2, "moment_on_the_guest_μB": -0.01, "highest_filled_orbital": {"eV": -0.1, "percent_on_the_guest": 0}, "lowest_empty_orbital": {"eV": 0.26, "percent_on_the_guest": 0}}, "0": {"nearest_atoms_Å": {"N": [1.89, 1.91, 2.04], "Si": [2.63]}, "guest_off_its_site_Å": 1.23, "largest_move_of_a_host_atom_Å": 0.95, "the_cell's_moment_μB": 1, "moment_on_the_guest_μB": 0.0, "highest_filled_orbital": {"eV": 0.01, "percent_on_the_guest": 0}, "lowest_empty_orbital": {"eV": 0.3, "percent_on_the_guest": 1}}, "-1": {"nearest_atoms_Å": {"N": [1.87, 1.87, 2.05], "Si": [2.64]}, "guest_off_its_site_Å": 1.13, "largest_move_of_a_host_atom_Å": 0.94, "the_cell's_moment_μB": 0, "highest_filled_orbital": {"eV": 0.22, "percent_on_the_guest": 1}, "lowest_empty_orbital": {"eV": 4.83, "percent_on_the_guest": 0}}, "-2": {"nearest_atoms_Å": {"N": [1.84, 1.87, 1.88, 2.13]}, "guest_off_its_site_Å": 0.16, "largest_move_of_a_host_atom_Å": 0.28, "percent_of_the_trapped_carrier_on_the_guest": 3}, "-3": {"nearest_atoms_Å": {"N": [1.88, 1.91, 1.92, 1.93]}, "guest_off_its_site_Å": 0.05, "largest_move_of_a_host_atom_Å": 0.21, "the_cell's_moment_μB": 0, "highest_filled_orbital": {"eV": 0.85, "percent_on_the_guest": 3}, "lowest_empty_orbital": {"eV": 5.77, "percent_on_the_guest": 0}}}}, "HSE06": {"moments_and_shares": "Hirshfeld's and Voronoi's, in our DFT code", "nearest_atoms_of_the_replaced_atom_Å": {"N": [1.73, 1.74, 1.74, 1.75]}, "by_charge": {"+3": {"is_settled": false, "nearest_atoms_Å": {"N": [1.94, 2.12, 2.15], "Si": [2.5]}, "guest_off_its_site_Å": 2.14, "largest_move_of_a_host_atom_Å": 1.6, "the_cell's_moment_μB": 0, "highest_filled_orbital": {"eV": 0.02, "percent_on_the_guest": 0}, "lowest_empty_orbital": {"eV": 3.39, "percent_on_the_guest": 1}}, "+1": {"is_settled": false, "nearest_atoms_Å": {"N": [1.92, 1.94, 2.02, 2.68]}, "guest_off_its_site_Å": 1.33, "largest_move_of_a_host_atom_Å": 0.95, "the_cell's_moment_μB": 2, "moment_on_the_guest_μB": 0.02, "highest_filled_orbital": {"eV": -0.11, "percent_on_the_guest": 0}, "lowest_empty_orbital": {"eV": 1.34, "percent_on_the_guest": 1}}, "0": {"is_settled": false, "nearest_atoms_Å": {"N": [1.87, 1.91, 2.05], "Si": [2.6]}, "guest_off_its_site_Å": 1.24, "largest_move_of_a_host_atom_Å": 0.96, "the_cell's_moment_μB": 1, "moment_on_the_guest_μB": 0.01, "highest_filled_orbital": {"eV": 0.03, "percent_on_the_guest": 1}, "lowest_empty_orbital": {"eV": 1.55, "percent_on_the_guest": 2}}, "-1": {"is_settled": false, "nearest_atoms_Å": {"N": [1.86, 1.86, 2.04], "Si": [2.65]}, "guest_off_its_site_Å": 1.1, "largest_move_of_a_host_atom_Å": 0.94, "the_cell's_moment_μB": 0, "highest_filled_orbital": {"eV": 0.15, "percent_on_the_guest": 2}, "lowest_empty_orbital": {"eV": 5.85, "percent_on_the_guest": 0}}, "-3": {"is_settled": false, "nearest_atoms_Å": {"N": [1.88, 1.91, 1.92, 1.93]}, "guest_off_its_site_Å": 0.05, "largest_move_of_a_host_atom_Å": 0.21, "the_cell's_moment_μB": 0, "highest_filled_orbital": {"eV": 0.82, "percent_on_the_guest": 3}, "lowest_empty_orbital": {"eV": 6.57, "percent_on_the_guest": 0}}}}, "DD-RSH-CAM": {"moments_and_shares": "Hirshfeld's and Voronoi's, in our DFT code", "nearest_atoms_of_the_replaced_atom_Å": {"N": [1.73, 1.74, 1.74, 1.75]}, "by_charge": {"+3": {"is_settled": false, "nearest_atoms_Å": {"N": [1.92, 2.11, 2.15], "Si": [2.49]}, "guest_off_its_site_Å": 2.14, "largest_move_of_a_host_atom_Å": 1.6, "the_cell's_moment_μB": 0, "highest_filled_orbital": {"eV": 0.03, "percent_on_the_guest": 0}, "lowest_empty_orbital": {"eV": 4.69, "percent_on_the_guest": 1}}, "+1": {"is_settled": false, "nearest_atoms_Å": {"N": [1.92, 1.94, 2.03, 2.71]}, "guest_off_its_site_Å": 1.29, "largest_move_of_a_host_atom_Å": 0.96, "the_cell's_moment_μB": 2, "moment_on_the_guest_μB": 0.02, "highest_filled_orbital": {"eV": -0.12, "percent_on_the_guest": 0}, "lowest_empty_orbital": {"eV": 2.84, "percent_on_the_guest": 1}}, "0": {"is_settled": false, "nearest_atoms_Å": {"N": [1.86, 1.92, 2.04], "Si": [2.61]}, "guest_off_its_site_Å": 1.18, "largest_move_of_a_host_atom_Å": 0.96, "the_cell's_moment_μB": 1, "moment_on_the_guest_μB": 0.01, "highest_filled_orbital": {"eV": 0.06, "percent_on_the_guest": 1}, "lowest_empty_orbital": {"eV": 2.95, "percent_on_the_guest": 2}}, "-1": {"is_settled": false, "nearest_atoms_Å": {"N": [1.81, 1.84, 1.97], "Si": [2.74]}, "guest_off_its_site_Å": 0.82, "largest_move_of_a_host_atom_Å": 0.96, "the_cell's_moment_μB": 0, "highest_filled_orbital": {"eV": 0.16, "percent_on_the_guest": 2}, "lowest_empty_orbital": {"eV": 7.03, "percent_on_the_guest": 1}}, "-3": {"is_settled": false, "nearest_atoms_Å": {"N": [1.89, 1.91, 1.92, 1.94]}, "guest_off_its_site_Å": 0.05, "largest_move_of_a_host_atom_Å": 0.21, "the_cell's_moment_μB": 0, "highest_filled_orbital": {"eV": 0.87, "percent_on_the_guest": 3}, "lowest_empty_orbital": {"eV": 7.7, "percent_on_the_guest": 0}}}}}, "structure": {"host": {"relaxed_in": "r²SCAN", "relaxed_by": "our DFT code", "cell": {"a": 7.753, "c": 5.62}, "sites": [["Si", "6c", 0.082, 0.5124, 0], ["Si", "6c", 0.0863, 0.8328, 0.2922], ["N", "2a", 0, 0, 0.2929], ["N", "2b", "1/3", "2/3", 0.9444], ["N", "6c", 0.0034, 0.6852, 0.0387], ["N", "6c", 0.0456, 0.3902, 0.2727]], "starting_structure": "a calculated one from the Materials Project"}, "defect_in_r²SCAN": {"supercell_vectors_Å": [[3.876, -6.714, 5.62], [-7.753, 0.0, 5.62], [-3.876, -6.714, -5.62]], "the_16_nearest_atoms_from_the_guest_by_charge_Å": {"+1, not settled": [["N", 0.74, -0.67, -1.65], ["N", 1.28, -0.38, 1.41], ["N", 0.15, 2.03, -0.11], ["N", -1.34, -0.62, 2.21], ["Si", 0.2, 0.01, 2.68], ["Si", -0.97, 2.22, -1.44], ["N", 0.08, -2.88, -0.02], ["Si", 0.9, -2.38, -1.46], ["N", -2.4, 1.21, -1.47], ["Si", 0.26, 0.06, -3.12], ["Si", -0.07, 2.77, 1.47], ["N", -0.12, 1.71, 2.8], ["Si", 2.82, -1.14, 1.38], ["N", -0.12, 1.73, -2.87], ["Si", 1.63, 3.02, -0.29], ["N", -2.99, 1.54, 1.28]], "0": [["N", 0.66, -0.67, -1.64], ["N", 1.23, -0.29, 1.43], ["N", 0.01, 2.03, -0.12], ["Si", 0.12, 0.02, 2.63], ["N", -1.45, -0.63, 2.2], ["Si", -1.1, 2.21, -1.45], ["Si", 0.78, -2.35, -1.46], ["N", -0.05, -2.88, -0.03], ["Si", 0.13, 0.04, -3.09], ["Si", -0.2, 2.76, 1.46], ["N", -2.54, 1.2, -1.48], ["Si", 2.67, -1.11, 1.37], ["N", -0.27, 1.71, 2.79], ["N", -0.25, 1.72, -2.87], ["Si", 1.5, 3.01, -0.29], ["N", 3.54, -0.63, -0.07]], "-1": [["N", 1.12, -0.27, 1.47], ["N", 0.64, -0.64, -1.64], ["N", -0.12, 2.04, -0.09], ["Si", 0.03, 0.03, 2.64], ["Si", 0.66, -2.28, -1.45], ["N", -1.56, -0.62, 2.24], ["N", -0.16, -2.88, -0.02], ["Si", -1.23, 2.2, -1.42], ["Si", 0.01, 0.01, -3.02], ["Si", 2.53, -1.09, 1.41], ["Si", -0.32, 2.76, 1.49], ["N", -2.67, 1.2, -1.46], ["Si", 1.38, 3.0, -0.26], ["N", -0.4, 1.72, 2.82], ["N", -0.39, 1.72, -2.85], ["N", 3.44, -0.64, -0.03]], "-2": [["N", -0.19, -1.11, -1.46], ["N", 0.29, -0.76, 1.68], ["N", -1.14, 1.49, 0.17], ["N", 1.62, 1.31, -0.48], ["Si", 1.7, -1.59, 1.64], ["N", 2.64, -1.18, 0.21], ["Si", -2.08, 1.73, -1.17], ["Si", -0.85, -0.41, 2.8], ["Si", -0.85, -0.43, -2.81], ["Si", -0.2, -2.73, -1.23], ["Si", -1.13, 2.29, 1.61], ["Si", 1.11, 2.85, 0.01], ["Si", 3.03, 0.48, -0.01], ["N", -1.25, 1.27, -2.63], ["N", -1.02, -3.35, 0.19], ["N", -1.25, 1.29, 3.01]], "-3": [["N", -0.28, -1.21, -1.41], ["N", -1.39, 1.28, 0.27], ["N", 1.46, 1.17, -0.42], ["N", 0.21, -0.88, 1.71], ["Si", 1.63, -1.68, 1.66], ["N", 2.59, -1.27, 0.26], ["Si", 2.87, 0.43, -0.01], ["Si", -2.19, 1.61, -1.11], ["Si", 1.14, 2.71, 0.01], ["Si", -0.93, -0.53, -2.76], ["Si", -1.21, 2.18, 1.62], ["Si", -0.92, -0.5, 2.82], ["Si", -0.29, -2.83, -1.19], ["N", -1.35, 1.16, -2.59], ["N", 0.31, 3.02, 1.54], ["N", -1.31, 1.2, 3.06]]}}}, "notes": {"on all the methods": ["Charges from +3 to −3 were calculated, in a supercell of 84 atoms whose images lie 9.6 Å apart. There, at one mean-value k-point, away from Γ, VASP relaxed 157 defect structures with PBEsol, and then, with r²SCAN, the best at each charge that the defect held. A relaxation stops, often at its first step in the second functional, once it is predicted to gain under 4 meV more in the first or 8 meV in the second (16 after its first step), and that gain is counted. One that runs out of steps may have up to 50 meV left. The size correction (after Kumagai and Oba) uses a static permittivity of 7.6 to 7.8 by axis. Of the structures in PBEsol, 56 began from random distortions on the reported site, at charges of +3, +2, 0, −1, −2 and −3, and seven of these came to no usable end. Where PBEsol left other forms near the best there, the lowest few were relaxed in r²SCAN too. Last, 13 in PBEsol began from the best structure of a nearby charge. That stage found no clearly lower state that is counted. Afterwards the best structure on the reported site was relaxed again in r²SCAN with another net moment: 2 μB at +1. Such starting structures were picked by the spins that a hybrid or a second code had found in a first pass, by close d orbitals, or by the next charge's new spin. That gave a lower state, in the first supercell by 0.28 eV at +1 (from 0 to 2 μB). After all that, one more structure on the reported site was supplied, since other runs of ours suggested a lower state or a further stable charge. At +1 there was one from an earlier pass of this study, which the present one had replaced or dropped. That one was relaxed in r²SCAN in the first supercell and, if it was sound there, in the larger one, which decides. That lowered r²SCAN's own state by 0.74 eV at +1. No such find was supplied at other charges, whose changes in the larger supercell stay as they were. Any other site is compared with this one as it was before those finds. Each of two sites of Si had its own search through the charges. The numbers here are for the site Si1, on which the defect costs least in r²SCAN, to within 0.05 eV, at a charge of 0.", "The levels on the other site are only for information, and are from r²SCAN's energies in the first supercell, counted from HSE06's valence-band top. On Si2 it costs 0.28 eV less in mid-gap, and has (+1/0) at 0.69 eV; (0/−1) at 1.23 eV; (−1/−2) at 1.86 eV; (−2/−3) at 2.56 eV.", "Only the nearest neighbours are listed, so longer bonds may be left out.", "An element's sites are numbered in the order in which the structure lists them.", "Every value leaves out spin–orbit coupling, which in r²SCAN hardly changes the host's gap.", "The host was relaxed with its symmetry kept. On a coarser k-mesh that both codes took, VASP's gap with the supercell's PAW files differs from our DFT code's in HSE06 by +0.006 eV (+0.1%), and in DD-RSH-CAM by +0.043 eV (+0.6%). The conduction-band bottom is set by our DFT code's gap, so depths below it from VASP's cells would change by as much against VASP's own.", "DD-RSH-CAM's share of exact exchange comes from the electronic permittivity in r²SCAN, and wasn't made self-consistent. Fitted to the screening in the random-phase approximation on r²SCAN's bands, its inverse range is 1.46 Å⁻¹.", "The search can still miss a lower structure. In 91 settled defects of a random sample, twelve further random starting structures at each charge that they held lowered the least energy at some Fermi level by over 0.1 eV in 11, in r²SCAN's first supercell. The median of those falls was 0.4 eV (17% of the gap), and the largest 1.9 eV. Counting unstable charges too, 27 of 424 states fell by over 0.1 eV. This record's values include no such further random structures.", "To scale any error here, 0.1 eV is 1.6% of this crystal's gap in HSE06. The tests and other runs of ours that the methods' notes cite mostly used earlier builds of the programs."], "on r²SCAN": ["Aligned by the mean electrostatic potential, HSE06's valence-band top lies 0.71 eV below r²SCAN's, and its conduction-band bottom 0.09 eV above r²SCAN's, whose gap is 5.33 eV with the supercell's settings. Unless it is said below, a deep level stays put while those edges move, so its depth changes by that edge's shift.", "With r²SCAN, VASP also relaxed the states that are stable or nearly so in a larger supercell, of 168 atoms whose images lie 13.4 Å apart, and corrected them likewise. That changed their energies by +0.19 eV at +3, +0.02 eV at +2, +0.03 eV at +1, −0.01 eV at 0, +0.01 eV at −1, −0.03 eV at −2, 0.00 eV at −2 with the hole trapped and −0.08 eV at −3. The results include those changes, while the structures and the relaxation that follows a capture are the first cell's. Any other charge takes the change of the nearest one that was repeated without a trapped carrier. Counting from the valence-band top, the first cell alone gave (+3/+1) at 0.06 eV; (+1/0) at 0.55 eV; (0/−1) at 1.14 eV; (−1/−2) unsettled at 2.38 eV; (−2/−3) at 2.95 eV. Not all of that is settled.", "The level (−1/−2) isn't settled, since if the localised hole comes out too deep, it comes out too near the valence band. The crossing (−1/−3) doesn't depend on that, and lies 2.62 eV above the valence-band top. At the level (−2/−3) the hole is localised on a single N (one with 1 Li and 2 Si neighbours). Its energy is taken from the orbital that it empties, in the distorted cell with that orbital filled, since r²SCAN would spread it out, and moves with the valence-band top from r²SCAN to HSE06.", "At a charge of −3, it has 4 N at 1.88 to 1.93 Å, where Si had 4 N at 1.74 Å. At a charge of −1, it has 3 N at 1.87 to 2.05 Å, where Si had 4 N at 1.74 Å (of which 1 N is now 3.75 Å away), and lies 1.1 Å off the site, and one N atom has moved 0.9 Å away from the defect's site, and two N have formed a bond of 1.51 Å. At a charge of 0, with one unpaired electron and 62% of the atoms' spin on two N, it has 3 N at 1.89 to 2.04 Å, where Si had 4 N at 1.74 Å (of which 1 N is now 3.85 Å away), and lies 1.2 Å off the site, and one N atom has moved 0.9 Å away from the defect's site, and two N have formed a bond of 1.51 Å. At a charge of +1, with two unpaired electrons and 67% of the atoms' spin on two N, it has 3 N at 1.93 to 2.04 Å, where Si had 4 N at 1.74 Å (of which 1 N is now 3.94 Å away), and lies 1.3 Å off the site, and one N atom has moved 0.9 Å away from the defect's site, and two N have formed a bond of 1.51 Å. At a charge of −2 the defect has the localised hole. 66% of its orbital is on one N, with 11% on another N nearby. The first N's 2 bonds to Si, of 1.64 Å, lengthen by 0.06 Å, and its bond to Li, of 1.92 Å, lengthens by 0.22 Å. Farther out, one N at 2.93 Å moves most, by 0.22 Å.", "At a charge of +3 it or the atoms near it can rearrange, but the best such structure that was found misses being stable by 0.04 eV where it comes nearest: it has 4 N at 2.00 to 2.35 Å, where Si had 4 N at 1.74 Å (of which 2 N are now 2.46 to 3.15 Å away), and lies 2.1 Å off the site, and one N atom has moved 1.6 Å towards the defect's site, and two N have formed a bond of 1.14 Å.", "At a charge of −2 the defect can capture an electron from the conduction-band bottom, which frees 3.26 eV. The atoms then move, by 1.5 amu^½ Å in mass-weighted distance, and give 0.98 eV to phonons, so the emission peaks at 2.27 eV. Of that relaxation, 0.20 eV is the correction for the cell's size, mostly for the ions' polarisation beyond it. The motion and its forces are only those within the cell. By the forces that set off that motion, the phonons' mean energy is 86 meV, and so the Huang–Rhys factor is 11. That makes the band 0.68 eV wide at half its height in the cold, and 0.71 eV at 300 K. The two states' parabolas cross 1.3 eV up, which is the classical barrier to capture without light. Any error in HSE06's gap passes into these energies. Stiff modes rule the phonons' mean energy, so the Huang–Rhys factor is a lower bound. The electron is taken from its band's edge, though by this method it first traps itself in this crystal, by 0.35 eV, which would lower the zero-phonon line by as much. In our tests of an earlier version of this method in GaN, emission peaks were 0.15 to 0.9 eV too low, or 4 to 26% of its gap.", "At a charge of +1, but for the move of the valence-band top to HSE06's, holes are bound hardly more deeply than in the perfect crystal, if at all, and may lie on the host. So that charge isn't counted. By this method a hole also traps itself in the perfect crystal, by perhaps 0.29 eV, so no more than the rest of its depth binds it to the defect. Whether a charge more positive than 0 is stable isn't known, since that turns on an energy that this method can't give.", "These numbers aren't settled, and are only for information. With the Fermi level at the valence-band top, the formation energy came out at 6.47 eV at a charge of +3, 6.56 eV at +2 and 6.42 eV at +1. Counted from the valence-band top, the runs put the level (+1/0) at 0.52 eV and the level (−1/−2) at 2.37 eV.", "N₂ is taken as no richer than at 1000 K and 1 bar, and all else is at 0 K. With the Fermi level less than 1.68 eV below the conduction-band bottom its energy is below zero, so it would form until it had pushed the Fermi level back.", "The size correction reaches 2.9 eV in the first supercell, so the energy at a charge of −3 is less sure. The charge −2 is stable by only 0.25 eV, which is within this method's error, so it may not be stable at all. HSE06 often makes so wide a gap too narrow, by a few tenths of an eV or, in the widest, by over 2 eV, so levels may lie further from one edge or both than is given, and one just inside the true gap may be missed. The edges' error also passes into the formation energies of charged states, and of those with a shallow or localised carrier.", "The chemical potentials rest on energies at 0 K in r²SCAN, by our DFT code, of the elements, the host and any competing phases, each relaxed within its symmetry and searched for lower magnetic states in small cells. Those phases were picked from lists of known and predicted crystals by earlier calculations and learned potentials' estimates, so one may have been missed. Unmeasured cells that seem to be only the host with a little of the guest weren't counted.", "This Li has no valence electron left to give once the defect's charge is −3, so at −1 the further holes are on the host's atoms."], "on HSE06": ["Our DFT code then relaxed the perfect cell and eleven of the defect's structures in HSE06, on the same lattice. The perfect cell's atoms moved by up to 0.01 Å, which gained 0.01 eV, and the defect's structures were given the same moves beforehand. The valence-band top and the gap of 6.13 eV are HSE06's by our DFT code for the crystal's own cell, whose atoms were relaxed likewise, but on a k-mesh and with its symmetry kept. That hardly changed the gap.", "The study in r²SCAN has these doubts. At a charge of +1, but for the move of the valence-band top to HSE06's, holes are bound hardly more deeply than in the perfect crystal, if at all, and may lie on the host. So that charge isn't counted. By this method a hole also traps itself in the perfect crystal, by perhaps 0.29 eV, so no more than the rest of its depth binds it to the defect. Whether a charge more positive than 0 is stable isn't known, since that turns on an energy that this method can't give. The hybrid started only from what was supplied, and from that study's structures and what those became in the other hybrid, so a level beside a charge of +1 isn't settled here either.", "At each structure's end our DFT code searched for a lower electronic state, with the net spin free. The atoms were held in that search, so it can miss a state that is lower only once they have moved. For the states that count it found none more than 0.03 eV lower.", "At a charge of −1 the defect was also relaxed from the structure and spin that it has in DD-RSH-CAM, which gave no clearly lower state that it holds tightly. Last, this hybrid relaxed the defect straight from each supplied structure. At +1 that gave the state that counts, whose gain on relaxing is from there.", "With r²SCAN, VASP also relaxed the states that are stable or nearly so in a larger supercell, of 168 atoms whose images lie 13.4 Å apart, and corrected them likewise. That changed their energies by +0.19 eV at +3, +0.02 eV at +2, +0.03 eV at +1, −0.01 eV at 0, +0.01 eV at −1, 0.00 eV at −2 and −0.08 eV at −3. HSE06 wasn't run in that cell, and its energies at those charges are given the same changes. Any other charge takes the change of the nearest one that was repeated without a trapped carrier. Where its own hole is spread and not trapped, that state takes the change of the one without it.", "As the Fermi level rises through the gap, the defect's charge seems to go from +3 to +1, then 0, then −1, then −3. (+3/+1) isn't settled, and came out 0.10 eV above the valence-band top and 6.03 eV below the conduction-band bottom. It takes more than one electron at once (negative U), and there the charge +2 lies 0.33 eV higher. (+1/0) isn't settled, and came out 0.35 eV above the valence-band top and 5.78 eV below the conduction-band bottom. (0/−1) lies 0.95 eV above the valence-band top and 5.18 eV below the conduction-band bottom. (−1/−3) lies 2.67 eV above the valence-band top and 3.46 eV below the conduction-band bottom. It takes more than one electron at once (negative U), and there the charge −2 lies 0.25 eV higher.", "Counting from the valence-band top, the study from r²SCAN's energies, in the same gap, has (+1/0) at 0.52 eV; (0/−1) at 1.15 eV; (−1/−2) unsettled at 2.37 eV; (−2/−3) at 2.88 eV. That study's energy at a charge of −2 isn't plain r²SCAN's, whose self-interaction tends to spread a carrier. The trapped hole's energy is taken from its orbital, as calculated in the same structure without that carrier. Not all of that study's levels are settled.", "At a charge of −3, it has 4 N at 1.88 to 1.93 Å, where Si had 4 N at 1.74 Å. At a charge of −1, it has 3 N at 1.86 to 2.04 Å, where Si had 4 N at 1.74 Å (of which 1 N is now 3.72 Å away), and lies 1.1 Å off the site, and one N atom has moved 0.9 Å away from the defect's site, and two N have formed a bond of 1.50 Å. At a charge of 0, with one unpaired electron and 66% of the atoms' spin on one N, it has 3 N at 1.87 to 2.05 Å, where Si had 4 N at 1.74 Å (of which 1 N is now 3.86 Å away), and lies 1.2 Å off the site, and one N atom has moved 1.0 Å away from the defect's site, and two N have formed a bond of 1.49 Å. At a charge of +1, with two unpaired electrons and 68% of the atoms' spin on two N, it has 3 N at 1.92 to 2.02 Å, where Si had 4 N at 1.74 Å (of which 1 N is now 3.93 Å away), and lies 1.3 Å off the site, and one N atom has moved 0.9 Å away from the defect's site, and two N have formed a bond of 1.49 Å. At a charge of +3, it has 3 N at 1.94 to 2.15 Å, where Si had 4 N at 1.74 Å (of which 3 N are now 2.52 to 3.20 Å away), and lies 2.1 Å off the site, and one N atom has moved 1.6 Å off its site, and two N have formed a bond of 1.10 Å.", "The defect's own relaxation in HSE06 gained 0.15 eV at +3, 0.04 eV at +2, 0.01 eV at +1, 0.14 eV at 0, 0.01 eV at −1, 0.03 eV at −2 and 0.00 eV at −3. With self-interaction taken out, the study in r²SCAN traps a hole 2.88 eV from the valence-band top, at a charge of −2. Methods can differ by half an eV or more on such a carrier, even on one structure.", "The following capture's numbers are only for information, and aren't settled, since one of its two states isn't counted as stable. At a charge of −1 the defect can capture an electron from the conduction-band bottom, which frees 3.21 eV. The atoms then move, by 5.9 amu^½ Å in mass-weighted distance, and give 3.48 eV to phonons, which is more than that, so it gives off no light. By the forces that set off that motion, the phonons' mean energy is 43 meV, and so the Huang–Rhys factor is 82. The two states' parabolas cross 0.01 eV up, which is the classical barrier to capture without light. Any error in HSE06's gap passes into these energies. This capture is at the level (−1/−2), 2.92 eV above the valence-band top and 3.21 eV below the conduction-band bottom. That isn't among the levels above, since the state at a charge of −2 misses being stable by 0.25 eV where it comes nearest. In that state, with one unpaired electron and 63% of the atoms' spin on one N, it has 4 N at 1.84 to 2.09 Å, where Si had 4 N at 1.74 Å.", "That near the valence-band top, and at so high a charge, (+3/+1) may not lie in the gap at all, given the error of the correction for the cell's size.", "HSE06 often makes so wide a gap too narrow, by a few tenths of an eV or, in the widest, by over 2 eV, so levels may lie further from one edge or both than is given, and one just inside the true gap may be missed.", "The search can miss holes that are trapped on separate anions, and the hybrid was given a further start for them only where its notes say so, on one choice of atoms. So a state with several holes may lie lower than any here, by some tenths of an eV or more, which would move or add levels on the valence band's side.", "At a charge of +3 it has moved so far that it is really an interstitial beside a vacancy.", "This Li has no valence electron left to give once the defect's charge is −3, so at −1 and +3 the further holes are on the host's atoms."], "on DD-RSH-CAM": ["Our DFT code then relaxed the perfect cell and eleven of the defect's structures in DD-RSH-CAM, on the same lattice. The perfect cell's atoms moved by up to 0.02 Å, which gained 0.04 eV, and the defect's structures were given the same moves beforehand. The valence-band top and the gap of 7.26 eV are DD-RSH-CAM's by our DFT code for the crystal's own cell, whose atoms were relaxed likewise, but on a k-mesh and with its symmetry kept. That widened the gap by 0.02 eV. DD-RSH-CAM's share of exact exchange falls from 100% at short range to 25% at long range, which is the inverse of the crystal's electronic permittivity, and is half way between at 0.3 Å.", "The study in r²SCAN has these doubts. At a charge of +1, but for the move of the valence-band top to HSE06's, holes are bound hardly more deeply than in the perfect crystal, if at all, and may lie on the host. So that charge isn't counted. By this method a hole also traps itself in the perfect crystal, by perhaps 0.29 eV, so no more than the rest of its depth binds it to the defect. Whether a charge more positive than 0 is stable isn't known, since that turns on an energy that this method can't give. The hybrid started only from what was supplied, and from that study's structures and what those became in the other hybrid, so a level beside a charge of +1 isn't settled here either.", "At each structure's end our DFT code searched for a lower electronic state, with the net spin free. The atoms were held in that search, so it can miss a state that is lower only once they have moved. For the states that count it found none more than 0.03 eV lower.", "At a charge of −1 the defect was also relaxed from the structure and spin that it has in HSE06, which gave no clearly lower state that it holds tightly. Last, this hybrid relaxed the defect straight from each supplied structure. At +1 that gave the state that counts, whose gain on relaxing is from there.", "With r²SCAN, VASP also relaxed the states that are stable or nearly so in a larger supercell, of 168 atoms whose images lie 13.4 Å apart, and corrected them likewise. That changed their energies by +0.19 eV at +3, +0.02 eV at +2, +0.03 eV at +1, −0.01 eV at 0, +0.01 eV at −1, 0.00 eV at −2 and −0.08 eV at −3. DD-RSH-CAM wasn't run in that cell, and its energies at those charges are given the same changes. Any other charge takes the change of the nearest one that was repeated without a trapped carrier. Where its own hole is spread and not trapped, that state takes the change of the one without it.", "As the Fermi level rises through the gap, the defect's charge seems to go from +3 to +1, then 0, then −1, then −3. (+3/+1) isn't settled, and came out 0.61 eV above the valence-band top and 6.65 eV below the conduction-band bottom. It takes more than one electron at once (negative U), and there the charge +2 lies 0.38 eV higher. (+1/0) isn't settled, and came out 1.12 eV above the valence-band top and 6.14 eV below the conduction-band bottom. (0/−1) lies 1.67 eV above the valence-band top and 5.59 eV below the conduction-band bottom. (−1/−3) lies 3.42 eV above the valence-band top and 3.85 eV below the conduction-band bottom. It takes more than one electron at once (negative U), and there the charge −2 lies 0.20 eV higher.", "Counting from the valence-band top, the study from r²SCAN's energies, in HSE06's gap of 6.1 eV, has (+1/0) at 0.52 eV; (0/−1) at 1.15 eV; (−1/−2) unsettled at 2.37 eV; (−2/−3) at 2.88 eV. That puts (+1/0) 5.61 eV, (0/−1) 4.98 eV and (−2/−3) 3.26 eV below HSE06's conduction-band bottom. That study's energy at a charge of −2 isn't plain r²SCAN's, whose self-interaction tends to spread a carrier. The trapped hole's energy is taken from its orbital, as calculated in the same structure without that carrier. Not all of that study's levels are settled.", "At a charge of −3, it has 4 N at 1.89 to 1.94 Å, where Si had 4 N at 1.74 Å. At a charge of −1, it has 3 N at 1.81 to 1.97 Å, where Si had 4 N at 1.74 Å (of which 1 N is now 3.46 Å away), and lies 0.8 Å off the site, and one N atom has moved 1.0 Å away from the defect's site, and two N have formed a bond of 1.48 Å. At a charge of 0, with one unpaired electron and 71% of the atoms' spin on one N, it has 3 N at 1.86 to 2.04 Å, where Si had 4 N at 1.74 Å (of which 1 N is now 3.81 Å away), and lies 1.2 Å off the site, and one N atom has moved 1.0 Å away from the defect's site, and two N have formed a bond of 1.49 Å. At a charge of +1, with two unpaired electrons and 73% of the atoms' spin on two N, it has 3 N at 1.92 to 2.03 Å, where Si had 4 N at 1.74 Å (of which 1 N is now 3.91 Å away), and lies 1.3 Å off the site, and one N atom has moved 1.0 Å away from the defect's site, and two N have formed a bond of 1.49 Å. At a charge of +3, it has 3 N at 1.92 to 2.15 Å, where Si had 4 N at 1.74 Å (of which 3 N are now 2.56 to 3.24 Å away), and lies 2.1 Å off the site, and one N atom has moved 1.6 Å off its site, and two N have formed a bond of 1.09 Å.", "The defect's own relaxation in DD-RSH-CAM gained 0.36 eV at +3, 0.07 eV at +2, 0.02 eV at +1, 0.22 eV at 0, 0.08 eV at −1, 0.06 eV at −2 and 0.01 eV at −3. With self-interaction taken out, the study in r²SCAN traps a hole 2.88 eV from the valence-band top, at a charge of −2. Methods can differ by half an eV or more on such a carrier, even on one structure.", "The following capture's numbers are only for information, and aren't settled, since one of its two states isn't counted as stable. At a charge of −1 the defect can capture an electron from the conduction-band bottom, which frees 3.64 eV. Its luminescence isn't settled, since a carrier has a wide orbital, which in so small a cell gains too much by exchange with itself, so these numbers are only for information. The atoms then move, by 5.5 amu^½ Å in mass-weighted distance, and give 3.59 eV to phonons, so the emission peaks at 0.05 eV. By the forces that set off that motion, the phonons' mean energy is 42 meV, and so the Huang–Rhys factor is 86. That makes the band 0.91 eV wide at half its height in the cold, and 1.12 eV at 300 K. The two states' parabolas cross 0.00 eV up, which is the classical barrier to capture without light. Any error in DD-RSH-CAM's gap passes into these energies. This capture is at the level (−1/−2), 3.62 eV above the valence-band top and 3.64 eV below the conduction-band bottom. That isn't among the levels above, since the state at a charge of −2 misses being stable by 0.20 eV where it comes nearest. In that state, with one unpaired electron and 69% of the atoms' spin on one N, it has 4 N at 1.84 to 2.13 Å, where Si had 4 N at 1.74 Å.", "The search can miss holes that are trapped on separate anions, and the hybrid was given a further start for them only where its notes say so, on one choice of atoms. So a state with several holes may lie lower than any here, by some tenths of an eV or more, which would move or add levels on the valence band's side.", "At a charge of +3 it has moved so far that it is really an interstitial beside a vacancy.", "This Li has no valence electron left to give once the defect's charge is −3, so at −1 and +3 the further holes are on the host's atoms."]}, "run_times": ["HSE06 single point, with a search for lower states, in our DFT code, 2 runs (84 atoms): 182 to 275 s each on 8 vCPUs (AMD EPYC).", "HSE06 relaxation, with a search for lower states, in our DFT code, 12 runs (84 atoms): 106 to 1,496 s each on 8 vCPUs (AMD EPYC, Intel Xeon).", "HSE06 band edges of the host in our DFT code (28 atoms): 16 s on 16 vCPUs (AMD EPYC).", "HSE06 relaxation of the host's own cell in our DFT code (28 atoms): 45 s on 8 vCPUs (AMD EPYC).", "HSE06 band edges of the host in our DFT code (28 atoms): 135 s on 8 vCPUs (Intel Xeon).", "DD-RSH-CAM single point, with a search for lower states, in our DFT code, 2 runs (84 atoms): 237 to 856 s each on 8 vCPUs (AMD EPYC, Intel Xeon).", "DD-RSH-CAM relaxation, with a search for lower states, in our DFT code, 12 runs (84 atoms): 117 to 2,169 s each on 8 vCPUs (AMD EPYC, Intel Xeon).", "DD-RSH-CAM band edges of the host in our DFT code (28 atoms): 34 s on 16 vCPUs (AMD EPYC).", "DD-RSH-CAM relaxation of the host's own cell in our DFT code (28 atoms): 90 s on 8 vCPUs (AMD EPYC).", "DD-RSH-CAM band edges of the host in our DFT code (28 atoms): 92 s on 8 vCPUs (AMD EPYC).", "HSE06 single point of a reference in our DFT code, 2 runs (1 to 2 atoms): 13 to 15 s each on 8 vCPUs (AMD EPYC, Intel Xeon).", "r²SCAN single point, with a search for lower states, in our DFT code, 6 runs (84 atoms): 33 to 122 s each on 8 vCPUs (AMD EPYC, Intel Xeon).", "r²SCAN single point of a reference in our DFT code, 2 runs (1 to 2 atoms): 3 to 6 s each on 8 vCPUs (AMD EPYC, Intel Xeon).", "G₀W₀ of the host in our DFT code (28 atoms): 11 s on 16 vCPUs (AMD EPYC).", "G₀W₀ of a doped supercell in our DFT code (84 atoms): 60 s on 16 vCPUs (Intel Xeon)."]}